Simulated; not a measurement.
{"formula": "Np2Pd2In", "space_group": "P4/mbm", "property": "Mössbauer parameters", "of": {"nucleus": "237Np"}, "method": {"name": "r²SCAN", "program": "dft", "known_error": "In our tests its isomer shifts missed 6 measured ones by 6 mm/s on average, of a range of 92."}, "notes": ["The parameters are for atoms at rest. They are calculated with harder PAW data than usual. Velocities are for the γ ray of 59.54 keV. The coupling is eQVzz, for the ground level's tabulated quadrupole moment Q of +3886 mb (Stone, IAEA, INDC(NDS)-0833, 2021).", "The isomer shift is against NpAl₂, from the density at the nucleus by a straight line that is fitted to the measured shifts of 6 sites. So few sites, of which only one is in a metal, make the known error itself unsure. The one of Np(VI) was missed by 16 mm/s when it was left out of the fit. We haven't compared this nucleus's calculated couplings with measured ones.", "Spin–orbit coupling is left out, which can move the gradients at and beside Np and In. In our tests it moved some heavy elements' by next to nothing, and Bi's in Bi₂Se₃ by over half.", "The gradients are those of the magnetic state, whose order, uneven filling of the orbitals or slight distortion can give a site a gradient or an asymmetry that the structure's symmetry forbids.", "The remaining notes are on the crystal's structure and ground state.", "A partly filled 5f shell has several states in r²SCAN, and a calculation can end in one that is up to 0.1 eV per atom above the lowest, with another gap and another ranking of the magnetic orders. In our tests, r²SCAN's volumes for metals with moments on uranium, plutonium or americium ran from 6% too small to 15% too large.", "The ground state's moments on neptunium are the spins alone, without the orbital moments that spin–orbit coupling brings. The real moments on neptunium, and their order, may be quite different, and in many such metals they vanish.", "DFT can miss strong correlation in the 5f bands of neptunium, so the real states at the Fermi level may be quite different.", "r²SCAN can give a metal moments that are too large, or that the real one lacks, and can choose the wrong order."], "caution": "The crystal's structure or ground state is in some doubt; see the notes after the results.", "structure": {"cell": {"a": 7.738, "c": 3.858}, "sites": [["Np", "4g", 0.1762, 0.6762, 0], ["Pd", "4h", 0.3723, 0.8723, 0.5], ["In", "2b", 0, 0, 0.5]], "relaxed_in": "r²SCAN", "starting_structure": "a calculated one from the Materials Project"}, "values": {"sites": {"Np": {"isomer_shift_mm_per_s": 3, "quadrupole_coupling_mm_per_s": null}}}, "ground_state": {"method": "r²SCAN", "program": "dft", "energy_above_hull_meV_per_atom": 0, "magnetic_order": "antiferromagnetic"}, "notes_on_the_results": {"notes": ["At Np the calculation gives a quadrupole coupling eQVzz of +7.30 mm/s, from Vzz = +3.73 at right angles to c and η = 0.78, with Vzz in 10²¹ V/m².", "No quadrupole coupling is given as a value, since the f shell may be partly filled, and this calculation can't be relied on for which of its orbitals are filled.", "No hyperfine field is given, since at Np it usually comes mostly from the 5f electrons' orbital moment, which needs spin–orbit coupling.", "The remaining notes are on the crystal's structure and ground state.", "In its magnetic order, a distortion strains the crystal by up to 0.3%, which is averaged out in the structure that is given."]}, "run_times": {"this_property": ["r²SCAN single point with electric field gradients, 2 runs (20 atoms, spin-polarised, 800 eV cutoff): 5.3 min (200 k-points) and 11 min (392 k-points) on 32 vCPUs."]}}